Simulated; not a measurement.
{"material": "amorphous SiO₂/largely crystalline HfO₂ with an oxide layer of 75% Be and 25% Mg", "family": "dipole layers between amorphous silica and largely crystalline hafnia", "design": {"dopant": "Be", "codopant": "Mg", "share": 25}, "added_cations_1e14_per_cm2": {"Be": 5.44, "Mg": 1.81}, "method": "Learned potentials made this structure. NEP89 quenched the two films, and PET-MAD relaxed them, and then, with every mass set to 25 u, melted the middle of the stack at 5000 K, held it at 3200 K for 4.5 ps, cooled it to 1400 K in 9 ps and then to 100 K, and relaxed it. r²SCAN at 500 eV (PAW, Γ point, dipole correction) then relaxed it for up to 12 steps, towards 0.12 eV/Å. Atoms tagged 0 stayed where the potentials put them, and those tagged 2 moved as one body. The undoped stacks' and crystalline oxides' values were calculated beforehand in the DFT code, with the same PAW files. A threshold shift is the vacuum step of a blank, which is the same stack with a layer of HfO₂, less this stack's.", "check_against_measurements": "This method missed its check: for six elements, differences between mean shifts were 0.32 V off, where 0.25 was allowed and predicting no change gives 0.44. That supports a large change's direction, and not its size. The other quantities are unchecked. No measured shift was compared for Be.", "limits": "There is no silicon channel, gate metal or fixed charge, and the layer was put at the interface by hand. The potentials have no explicit long-range electrostatics. PET-MAD's energies favour large dipoles more than r²SCAN's do, so it probably exaggerates differences between layers. The slab's free faces can set its gap. The melt's height is fixed by an assumed volume for each oxide, which the added thickness mostly repeats.", "note": "This is one small glass. Its step scatters from glass to glass by 0.6 to 1.2 V, depending on the layer, so only the mean of many is a prediction. A state's shares are as the DFT code divides it among the atoms, and another division would give other shares.", "zero_of_the_shifts": "The blank only adds HfO₂ to HfO₂, which should shift nothing, yet its vacuum step lies 0.26 ± 0.05 V from that of the stack with no layer, for an unknown cause. So the zero of these shifts is unsure by about that much, and those from the blank were mostly more negative than the measured ones.", "threshold_shift_of_all_cells_V": {"mean": 0.016, "standard_error": 0.08, "cells": 127, "mean_from_the_stack_with_no_layer": 0.277}, "r2SCAN": {"vacuum_step_hafnia_less_silica_eV": -1.523, "slab_gap_eV": 4.003, "highest_filled_state_shares": {"O": 0.94, "Si": 0.01, "Hf": 0.02, "Be": 0.02, "Mg": 0.0}, "lowest_empty_state_shares": {"O": 0.4, "Si": 0.0, "Hf": 0.6, "Be": 0.0, "Mg": 0.0}, "threshold_shift_V": -0.339, "largest_force_left_eV_per_angstrom": 0.098, "dopants": {"Be": {"effective_coordination_number": 3.35, "oxygen_bond_angstrom": 1.603, "share_of_its_oxygens_on_Si": 0.59, "share_of_its_oxygens_on_Hf": 0.55}, "Mg": {"effective_coordination_number": 4.28, "oxygen_bond_angstrom": 2.016, "share_of_its_oxygens_on_Si": 0.88, "share_of_its_oxygens_on_Hf": 0.25}}, "Si_O_Si_bridges": 40, "oxygens_on_one_Si": 16, "O_O_bonds": 0}, "structure_from_the_learned_potentials": {"cell_angstrom": [10.5, 10.5, 27.0], "elements": "O O O O Si O Si O O O O O Si O O Si Si Si O Si Si O O O Si O Si O O Si O O O Si O O O O O Si Si O O Si O O O O O Si Si O O O O O O Si Si O Si O O O Si Si O O Si O O Si O Hf Hf O O O O O O O O O O O O Hf O O Hf Hf O O O Hf Hf O O Hf O Hf Hf O Hf Hf Hf Hf O O Hf O Hf O O O O O O O O O O Hf O O O O Hf Hf Hf Hf O O O O Hf O Hf O O Hf O O O O Be O Be O Mg O Mg Be Be O Be O Be O", "tags": "0100111100100001010001101111000100100000111011001000101111110001101011012121122222111221122212221112111211211122221211112111212221121222222121111111111111111111", "positions_angstrom": [[7.958, 3.794, 7.394], [6.218, 8.7, 9.841], [5.118, 6.359, 5.094], [9.864, 5.05, 5.843], [2.834, 10.011, 9.234], [0.947, 2.941, 9.677], [3.249, 5.274, 10.209], [5.567, 1.477, 14.273], [9.252, 0.925, 7.545], [0.346, 1.408, 5.412], [4.724, 5.0, 10.892], [6.62, 9.999, 7.408], [1.799, 3.466, 8.356], [5.679, 4.941, 7.183], [5.818, 0.955, 5.235], [9.739, 0.038, 15.014], [1.825, 1.175, 6.09], [6.17, 8.502, 11.474], [1.164, 7.209, 6.301], [4.845, 2.131, 5.786], [5.746, 4.946, 5.55], [6.352, 3.502, 9.479], [5.854, 2.814, 12.108], [1.703, 10.051, 6.095], [1.764, 2.05, 10.776], [4.637, 8.129, 11.899], [8.177, 6.227, 11.538], [7.314, 4.848, 11.538], [5.318, 7.782, 7.423], [0.31, 5.913, 6.875], [3.46, 8.271, 5.749], [2.133, 5.37, 11.406], [8.858, 8.914, 8.574], [5.643, 9.071, 8.357], [2.64, 8.996, 10.484], [2.117, 8.838, 8.174], [7.311, 4.863, 5.085], [4.976, 3.59, 5.034], [1.847, 2.175, 7.378], [2.095, 8.552, 6.576], [9.578, 7.501, 9.175], [8.415, 0.106, 14.145], [8.792, 0.427, 10.307], [9.296, 1.217, 5.916], [9.603, 9.237, 16.088], [3.138, 3.982, 9.139], [4.357, 10.012, 8.675], [9.771, 6.56, 7.9], [6.533, 9.862, 12.308], [6.4, 3.652, 7.867], [5.002, 7.804, 5.823], [8.697, 2.614, 5.34], [0.48, 7.53, 9.94], [8.28, 0.032, 5.366], [0.385, 10.301, 9.477], [0.651, 1.158, 11.655], [0.64, 10.255, 14.21], [9.354, 10.434, 8.819], [5.579, 3.087, 13.789], [8.472, 6.707, 10.032], [6.719, 10.214, 5.77], [3.318, 1.574, 5.512], [5.481, 2.404, 7.296], [2.564, 2.65, 12.033], [10.218, 10.451, 11.04], [8.514, 4.124, 5.897], [2.685, 1.008, 9.846], [6.064, 8.851, 5.146], [6.028, 4.06, 10.97], [7.166, 7.388, 12.068], [1.253, 4.799, 7.607], [3.239, 8.916, 12.027], [6.172, 2.489, 20.143], [8.702, 9.324, 17.904], [7.636, 2.486, 21.535], [7.205, 2.128, 16.881], [10.19, 4.151, 18.314], [0.918, 5.989, 20.146], [0.919, 9.494, 20.142], [0.921, 2.492, 20.152], [8.894, 9.502, 19.945], [3.683, 7.743, 21.902], [9.459, 3.658, 15.768], [4.78, 7.841, 18.322], [3.079, 6.628, 9.387], [6.489, 4.234, 21.965], [3.646, 9.503, 19.946], [1.018, 3.914, 15.814], [6.79, 8.559, 14.706], [3.681, 4.241, 21.912], [5.059, 7.737, 20.436], [7.641, 5.986, 21.534], [0.134, 5.97, 16.435], [1.244, 7.742, 21.955], [8.897, 2.49, 19.953], [5.053, 0.739, 20.435], [6.248, 4.224, 16.738], [1.587, 9.918, 17.124], [6.968, 9.96, 17.166], [10.303, 0.742, 20.437], [4.41, 0.783, 18.097], [6.162, 8.006, 16.398], [3.401, 9.397, 17.765], [6.494, 7.737, 21.961], [3.726, 6.05, 17.794], [5.712, 0.876, 16.297], [7.641, 9.491, 21.532], [3.375, 2.712, 17.847], [9.91, 0.703, 18.338], [10.148, 7.779, 18.242], [2.391, 5.989, 21.532], [6.168, 9.488, 20.146], [2.39, 2.49, 21.54], [8.929, 4.241, 21.909], [1.578, 2.141, 17.288], [1.237, 0.739, 21.964], [10.052, 1.238, 16.048], [7.787, 5.575, 16.0], [4.622, 9.512, 16.183], [2.537, 4.53, 17.134], [8.928, 0.738, 21.91], [2.546, 7.526, 17.079], [1.562, 4.947, 14.104], [9.001, 5.837, 17.69], [6.486, 0.739, 21.961], [5.209, 6.063, 16.446], [3.679, 0.742, 21.908], [1.24, 4.243, 21.966], [10.306, 7.742, 20.433], [9.04, 2.566, 17.632], [0.691, 7.871, 16.286], [10.305, 4.239, 20.441], [7.682, 4.244, 18.112], [8.896, 5.992, 19.949], [8.933, 7.743, 21.902], [3.648, 5.987, 19.949], [2.39, 9.494, 21.53], [3.646, 2.494, 19.954], [5.053, 4.236, 20.44], [10.198, 9.24, 12.045], [6.17, 5.985, 20.15], [0.971, 6.261, 12.762], [4.827, 4.282, 18.359], [6.806, 3.795, 14.626], [3.422, 10.412, 12.612], [1.906, 2.604, 14.597], [0.723, 0.789, 17.154], [7.676, 7.554, 17.72], [8.246, 4.399, 15.113], [4.202, 3.851, 13.863], [5.208, 0.777, 12.467], [4.74, 2.7, 16.397], [1.879, 1.082, 13.394], [2.683, 3.568, 13.534], [7.339, 9.598, 13.714], [0.398, 7.642, 14.323], [0.595, 8.91, 13.332], [2.072, 8.101, 12.757], [1.966, 7.656, 9.561], [9.525, 5.983, 12.39]]}, "structure_after_r2SCAN": {"cell_angstrom": [10.5, 10.5, 27.0], "elements": "O O O O Si O Si O O O O O Si O O Si Si Si O Si Si O O O Si O Si O O Si O O O Si O O O O O Si Si O O Si O O O O O Si Si O O O O O O Si Si O Si O O O Si Si O O Si O O Si O Hf Hf O O O O O O O O O O O O Hf O O Hf Hf O O O Hf Hf O O Hf O Hf Hf O Hf Hf Hf Hf O O Hf O Hf O O O O O O O O O O Hf O O O O Hf Hf Hf Hf O O O O Hf O Hf O O Hf O O O O Be O Be O Mg O Mg Be Be O Be O Be O", "tags": "0100111100100001010001101111000100100000111011001000101111110001101011012121122222111221122212221112111211211122221211112111212221121222222121111111111111111111", "positions_angstrom": [[7.958, 3.794, 7.394], [6.191, 8.648, 9.814], [5.118, 6.359, 5.094], [9.864, 5.05, 5.843], [2.834, 10.006, 9.224], [0.91, 2.952, 9.643], [3.211, 5.331, 10.111], [5.328, 1.597, 14.074], [9.252, 0.925, 7.545], [0.346, 1.408, 5.412], [4.707, 5.151, 10.76], [6.62, 9.999, 7.408], [1.799, 3.466, 8.356], [5.679, 4.941, 7.183], [5.818, 0.955, 5.235], [9.59, 0.205, 14.761], [1.825, 1.175, 6.09], [6.096, 8.529, 11.439], [1.164, 7.209, 6.301], [4.845, 2.131, 5.786], [5.746, 4.946, 5.55], [6.342, 3.512, 9.461], [5.665, 2.902, 11.964], [1.703, 10.051, 6.095], [1.714, 2.051, 10.732], [4.581, 8.14, 11.902], [8.085, 6.267, 11.485], [7.217, 4.901, 11.512], [5.318, 7.782, 7.423], [0.31, 5.913, 6.875], [3.46, 8.271, 5.749], [2.1, 5.436, 11.301], [8.858, 8.914, 8.574], [5.643, 9.071, 8.357], [2.621, 8.983, 10.46], [2.117, 8.838, 8.174], [7.311, 4.863, 5.085], [4.976, 3.59, 5.034], [1.847, 2.175, 7.378], [2.095, 8.552, 6.576], [9.548, 7.497, 9.172], [8.333, 0.292, 13.801], [8.742, 0.471, 10.255], [9.296, 1.217, 5.916], [9.334, 9.428, 15.826], [3.139, 3.976, 9.122], [4.357, 10.012, 8.675], [9.771, 6.56, 7.9], [6.419, 9.969, 12.127], [6.4, 3.652, 7.867], [5.002, 7.804, 5.823], [8.697, 2.614, 5.34], [0.446, 7.5, 9.97], [8.28, 0.032, 5.366], [0.351, 10.312, 9.456], [0.59, 1.188, 11.613], [0.543, 10.334, 14.084], [9.329, 10.437, 8.802], [5.337, 3.203, 13.606], [8.395, 6.72, 9.978], [6.719, 10.214, 5.77], [3.318, 1.574, 5.512], [5.481, 2.404, 7.296], [2.508, 2.677, 11.972], [10.155, 10.496, 10.994], [8.514, 4.124, 5.897], [2.65, 1.004, 9.823], [6.064, 8.851, 5.146], [5.948, 4.148, 10.886], [7.125, 7.453, 12.047], [1.253, 4.799, 7.607], [3.193, 8.95, 12.014], [5.801, 2.675, 19.858], [8.389, 9.507, 17.622], [7.266, 2.672, 21.25], [6.911, 2.279, 16.636], [9.858, 4.329, 18.038], [0.548, 6.175, 19.861], [0.548, 9.679, 19.858], [0.55, 2.678, 19.867], [8.524, 9.688, 19.66], [3.312, 7.929, 21.617], [9.154, 3.836, 15.505], [4.462, 8.02, 18.046], [3.015, 6.643, 9.236], [6.118, 4.42, 21.68], [3.275, 9.689, 19.661], [0.724, 4.047, 15.6], [6.614, 8.812, 14.521], [3.31, 4.427, 21.627], [4.688, 7.923, 20.151], [7.27, 6.172, 21.249], [-0.148, 6.124, 16.214], [0.873, 7.928, 21.67], [8.526, 2.676, 19.668], [4.682, 0.925, 20.15], [5.943, 4.416, 16.446], [1.28, 10.114, 16.915], [6.64, 10.127, 16.956], [9.932, 0.928, 20.152], [4.094, 0.96, 17.845], [5.861, 8.18, 16.13], [3.094, 9.58, 17.488], [6.123, 7.923, 21.676], [3.421, 6.23, 17.504], [5.408, 1.032, 16.084], [7.27, 9.676, 21.246], [3.076, 2.895, 17.565], [9.571, 0.876, 18.053], [9.812, 7.951, 17.974], [2.02, 6.175, 21.246], [5.797, 9.674, 19.861], [2.019, 2.676, 21.255], [8.558, 4.427, 21.624], [1.251, 2.338, 17.108], [0.866, 0.925, 21.679], [9.84, 1.441, 15.766], [7.49, 5.778, 15.702], [4.31, 9.692, 15.902], [2.242, 4.708, 16.864], [8.557, 0.924, 21.625], [2.257, 7.716, 16.794], [1.357, 5.03, 13.908], [8.679, 6.018, 17.398], [6.115, 0.925, 21.676], [4.899, 6.246, 16.16], [3.308, 0.928, 21.623], [0.87, 4.429, 21.682], [9.935, 7.928, 20.148], [8.724, 2.738, 17.342], [0.397, 8.026, 16.065], [9.934, 4.424, 20.156], [7.357, 4.434, 17.82], [8.525, 6.178, 19.664], [8.562, 7.929, 21.617], [3.278, 6.173, 19.664], [2.019, 9.68, 21.245], [3.275, 2.68, 19.669], [4.682, 4.421, 20.155], [10.118, 9.246, 11.942], [5.799, 6.171, 19.865], [0.855, 6.368, 12.574], [4.511, 4.473, 18.074], [6.568, 3.922, 14.403], [3.359, 10.463, 12.542], [1.753, 2.716, 14.486], [0.43, 0.983, 16.929], [7.36, 7.731, 17.436], [7.971, 4.591, 14.838], [4.004, 4.03, 13.699], [5.092, 0.887, 12.252], [4.458, 2.868, 16.138], [1.837, 1.152, 13.347], [2.501, 3.682, 13.415], [7.225, 9.785, 13.508], [0.19, 7.719, 14.126], [0.504, 8.98, 13.215], [2.009, 8.169, 12.741], [1.924, 7.662, 9.518], [9.428, 5.975, 12.307]]}, "run_times": ["melt and quench of 2 cells with the learned potential PET-MAD, 64 runs (160 atoms): 1,995 to 9,053 s each on 4 vCPUs (AMD EPYC, Intel Xeon).", "r²SCAN relaxation, 128 runs (160 atoms): 138 to 1,126 s each on 16 vCPUs (AMD EPYC, Intel Xeon).", "HSE06 single point, 4 runs (160 atoms): 583 to 738 s each on 16 vCPUs (Intel Xeon)."]}